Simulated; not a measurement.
{"formula": "Ag2HgGeSeS3", "space_group": "Cm", "property": "point defect", "of": {"defect": "S vacancy", "site": ["S", "4b", 0.369, 0.2762, 0.2513]}, "method": {"name": "HSE06 supercell at one k-point, with the atoms held where r²SCAN left them after a search in PBEsol, and corrected for its size", "program": "VASP 6.6.1, with our DFT code for the band gap and the permittivities, and pydefect 0.10.1 for the correction", "known_error": "Seven anion vacancies' levels were 0.5 eV from measured ones on average."}, "notes": ["VASP then ran HSE06 on three of the defect's structures and on the perfect cell, with the atoms held. Those are the states that were stable in r²SCAN or might become so, and the hybrid hasn't tested any other charge. The valence-band top is the perfect cell's highest level, moved by r²SCAN's step from its k-point to the true top, and the gap of 1.0 eV is HSE06's by our DFT code. These values leave out spin–orbit coupling, which hardly changes the ground state's gap.", "The remaining notes are on the crystal's structure and ground state.", "r²SCAN puts Cu's and Ag's filled d levels too high, so such a compound's gap is typically 0.6 to 1.1 eV too narrow, and can close."], "caution": "Some of these results are doubtful; see the notes after them.", "values": {"host_band_gap_eV": 1.04, "stable_charges": [2, 0], "further_charges_may_be_stable": true, "transition_levels": [{"charges": "+2/0", "above_valence_band_eV": 0.59, "below_conduction_band_eV": 0.46}]}, "structure": {"cell": {"a": 8.126, "b": 7.978, "c": 7.123, "beta": 124.17}, "sites": [["Ag", "4b", 0, 0.2253, 0], ["Hg", "2a", 0.4688, 0, 0.4895], ["Ge", "2a", 0.9711, 0, 0.4808], ["Se", "2a", 0.3238, 0, 0.7404], ["S", "2a", 0.8569, 0, 0.7018], ["S", "4b", 0.369, 0.2762, 0.2513]], "relaxed_in": "r²SCAN", "starting_structure": "a calculated one from the Open Quantum Materials Database"}, "ground_state": {"method": "r²SCAN", "program": "our DFT code", "energy_above_hull_meV_per_atom": 14, "magnetic_order": "none"}, "notes_on_the_results": {"notes": ["Charges from +2 to 0 were calculated, in a supercell of 48 atoms whose images lie 10.8 Å apart. There, at one mean-value k-point, away from Γ, VASP relaxed eight defect structures with PBEsol, and then, with r²SCAN, the best at each charge that the defect held. A relaxation stops, often at its first step in the second functional, once it is predicted to gain under 4 meV more in the first or 8 meV in the second, and that gain is counted. One that runs out of steps may have up to 50 meV left. The size correction (after Kumagai and Oba) uses a static permittivity taken as 10.5 to 16.1 by axis. In our DFT code's perturbation theory with r²SCAN a polar vibration is too near zero in frequency to fix the permittivity, and that vibration is taken as real and very soft. That functional gives this crystal a direct gap of only 0.43 eV, so the permittivity is a rough one, from a coarse k-mesh that avoids the points of high symmetry. Of two sites it is on the one that is lowest at a charge of +2, by 0.09 eV in PBEsol. Its other charges were started only there, and on another site its levels may differ.", "As the Fermi level rises through the gap, the defect's charge goes from +2 to 0. (+2/0) lies 0.59 eV above the valence-band top and 0.46 eV below the conduction-band bottom. It takes more than one electron at once (negative U), and there the charge +1 lies 0.41 eV higher. No negative state was found to be stable in the gap.", "Counting from the valence-band top, the study from r²SCAN's energies, in the same gap, has (+2/0) at 0.52 eV.", "At a charge of +2, its nearest Ge (at first 2.24 Å away) moves about 0.75 Å outwards, its 2 nearest Ag (at first 2.52 to 2.54 Å away) move by 0.6 to 0.9 Å outwards, and its nearest Hg (at first 2.62 Å away) moves about 0.75 Å outwards. At a charge of 0, its nearest Ge (at first 2.24 Å away) moves about 0.45 Å inwards, its 2 nearest Ag (at first 2.52 to 2.54 Å away) move by 0.6 to 0.9 Å outwards, and its nearest Hg (at first 2.62 Å away) moves about 0.7 Å outwards.", "No run was made at a negative charge, since the search stops where PBEsol shows no level of the defect's own for more electrons, so such a state isn't ruled out. Not every starting structure settled in the search for a distortion that traps an electron at a charge of +2, so a lower state at a charge of +1 may have been missed."]}, "run_times": {"this_property": ["Our DFT code, r²SCAN single point (8 atoms, 60 k-points): 11 s on 4 vCPUs (AMD EPYC).", "Our DFT code, HSE06 single point with band energies (8 atoms, 75 k-points, bands at 2 k-points): 56 s on 16 vCPUs (AMD EPYC).", "Our DFT code, r²SCAN single point with band energies (8 atoms, 100 k-points, bands at 4 k-points): 14 s on 4 vCPUs (AMD EPYC).", "Our DFT code, r²SCAN DFPT permittivity and Born charges with their ground state (8 atoms, 45 k-points): 1.9 min on 16 vCPUs (AMD EPYC).", "Our DFT code, r²SCAN DFPT Γ-point phonons with their ground state (8 atoms, 45 k-points): 11 min on 16 vCPUs (AMD EPYC).", "pydefect, finite-size charge corrections, 12 runs: 2 to 3 s each on 4 vCPUs, summing to 29 s.", "Its runs, timed or not, include those on the perfect crystal, and the semilocal search for the defect's structures."]}}